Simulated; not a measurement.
{"formula": "Ge5F12", "space_group": "P2_1/c", "property": "spin–orbit splittings at the band edges", "method": {"name": "r²SCAN with spin–orbit coupling", "program": "dft", "known_error": "In our tests on 11 semiconductors with no atom heavier than tellurium, r²SCAN's split-off energies were typically 5% under the measured ones (in Carrier and Wei, arXiv:cond-mat/0403409), while its gaps are usually too narrow, and its spin splittings have had only one test against measurement (Sakano et al., arXiv:1205.3005)."}, "notes": ["The bands, and so the gap, were made self-consistent with spin–orbit coupling, with no atom moved.", "The crystal has an inversion, which with time reversal keeps every level twofold, so no band's spins are split.", "Coordinates of k are in the reciprocal axes of the conventional cell.", "The remaining notes are on the crystal's structure and ground state.", "The gap of a halide in r²SCAN+rVV10 is typically 25 to 35% too narrow, by our tests."], "caution": "The crystal's structure or ground state is in some doubt; see the notes after the results.", "values": {"r²SCAN_gap_without_the_coupling_eV": 4.99, "r²SCAN_gap_with_the_coupling_eV": 4.98, "valence_top_at": "near k = (0.42, 0, −0.5)", "conduction_bottom_at": "near k = (0.17, 0.42, −0.5)", "valence_spin_splitting_meV": 0, "valence_spin_splitting_coefficient_α_eV_Å": 0, "conduction_spin_splitting_meV": 0, "conduction_spin_splitting_coefficient_α_eV_Å": 0}, "structure": {"cell": {"a": 8.325, "b": 7.559, "c": 7.678, "beta": 93.79}, "sites": [["Ge", "2a", 0, 0, 0], ["Ge", "4e", 0.2014, 0.0624, 0.62], ["Ge", "4e", 0.3981, 0.6368, 0.6718], ["F", "4e", 0.0471, 0.1343, 0.1836], ["F", "4e", 0.1394, 0.6661, 0.5887], ["F", "4e", 0.1654, 0.1035, 0.8895], ["F", "4e", 0.3347, 0.5617, 0.8809], ["F", "4e", 0.3482, 0.6204, 0.2339], ["F", "4e", 0.3744, 0.2113, 0.6608]], "relaxed_in": "r²SCAN+rVV10", "starting_structure": "a measured one from the Crystallography Open Database"}, "ground_state": {"method": "r²SCAN+rVV10", "program": "dft", "energy_above_hull_meV_per_atom": 6, "magnetic_order": "none"}, "notes_on_the_results": {"notes": ["Without the coupling, neither edge is a threefold level that lies clear of the other bands, so no split-off energy is given.", "The remaining notes are on the crystal's structure and ground state.", "Its volume ends 6% smaller than in the measured structure from which it began, which is beyond the usual error."]}, "run_times": {"this_property": ["r²SCAN single point (34 atoms, 3×3×3 k-mesh): 17 s on 4 vCPUs (AMD EPYC).", "r²SCAN single point (34 atoms, 90 k-points): 17 s on 16 vCPUs (AMD EPYC).", "r²SCAN single point with band energies, 4 runs (34 atoms, 3×3×3 k-mesh): from 16 s (bands at 59 k-points) to 23 s (bands at 75 k-points) on 16 vCPUs (AMD EPYC), summing to 76 s.", "r²SCAN+SOC single point with band energies (34 atoms, 3×3×3 k-mesh, with a search for the band edges over many further k-points): 31 s on 16 vCPUs (AMD EPYC).", "Together these used 34 vCPU-minutes."]}}